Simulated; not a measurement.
{"material": "amorphous Si₅₅Li₃₃Y₁₂ oxide", "nominal_atomic_percent": {"Li": 13.5, "O": 59.1, "Si": 22.49, "Y": 4.91}, "how_its_cells_were_made": "The learned potential PET-MAD-S 1.6 cooled 6 melts of about 98 atoms (starting temperature 3900 to 4300 K) at 110 to 120 K/ps, with its pressure corrected to DFT's, to 45% of their starting temperature, and then to 300 K in a few ps. VASP, in r²SCAN+rVV10 without spin, then relaxed each glass's atoms and volume at 0 K. Springs kept the hot anions from pairing. So fast a quench leaves more disorder than a real glass has, and the composition may really crystallise or unmix.", "cell": "Number 6 of 6. One cell's values scatter about the glass's.", "atoms_in_the_cell": {"Li": 13, "O": 58, "Si": 22, "Y": 5}, "structure": {"method": "A learned potential's quench, last relaxed in r²SCAN+rVV10 by our DFT code.", "cubic_cell_side_angstrom": 10.638, "positions_angstrom": {"Li": [[5.08, 10.22, 9.98], [10.12, 2.14, 8.31], [3.09, 6.99, 4.45], [6.64, 10.11, 3.06], [4.21, 1.76, 1.7], [9.42, 7.22, 9.48], [2.39, 10.54, 0.47], [5.64, 2.05, 4.6], [6.77, 1.79, 9.47], [4.12, 3.46, 8.68], [6.2, 7.0, 4.65], [8.69, 7.66, 3.34], [0.66, 0.12, 5.71]], "O": [[2.97, 0.22, 2.2], [1.36, 5.57, 8.26], [4.15, 4.33, 0.47], [4.75, 9.94, 3.87], [7.7, 10.5, 4.56], [10.22, 3.99, 8.9], [1.74, 5.25, 1.98], [8.03, 3.69, 7.93], [5.84, 2.17, 2.68], [1.71, 3.91, 10.34], [7.61, 2.47, 0.7], [4.96, 9.26, 1.52], [4.6, 5.88, 4.73], [10.01, 8.48, 2.1], [8.67, 0.31, 1.73], [3.54, 0.79, 9.93], [1.76, 6.37, 5.77], [10.26, 1.92, 6.3], [2.95, 2.05, 7.66], [0.16, 3.21, 4.15], [10.6, 6.02, 10.6], [2.81, 8.25, 2.85], [0.8, 8.9, 6.37], [1.67, 3.81, 6.33], [7.31, 8.04, 8.63], [4.57, 0.71, 5.98], [8.36, 8.04, 5.33], [6.76, 8.04, 3.09], [5.71, 2.67, 8.19], [6.53, 4.61, 1.49], [0.98, 0.68, 8.99], [10.25, 2.48, 1.57], [9.94, 6.24, 3.78], [3.72, 5.05, 7.17], [8.18, 3.39, 3.1], [6.9, 10.55, 9.45], [2.73, 2.87, 1.91], [9.49, 9.44, 9.35], [9.41, 1.29, 9.97], [4.22, 3.18, 5.46], [2.69, 7.69, 8.01], [2.22, 8.87, 10.39], [6.0, 9.06, 5.99], [4.98, 6.63, 1.59], [4.74, 8.24, 9.49], [9.86, 4.52, 6.23], [10.52, 0.15, 3.52], [7.13, 2.34, 5.83], [0.36, 10.47, 0.81], [6.9, 7.95, 0.45], [2.19, 1.37, 5.12], [5.94, 5.9, 9.85], [6.18, 4.67, 6.42], [3.42, 8.78, 5.7], [9.24, 6.29, 7.86], [2.82, 6.47, 10.42], [2.78, 10.17, 7.64], [8.21, 10.01, 7.13]], "Si": [[4.66, 9.8, 5.48], [7.9, 9.61, 8.67], [2.14, 5.3, 6.89], [3.12, 7.79, 9.58], [2.3, 8.8, 6.91], [0.26, 3.31, 5.77], [3.39, 1.88, 6.07], [5.36, 5.36, 0.67], [2.63, 0.77, 8.65], [9.03, 1.71, 0.88], [6.7, 3.26, 7.09], [4.68, 4.77, 5.84], [10.45, 0.02, 9.9], [10.01, 10.06, 2.15], [7.61, 9.39, 5.73], [3.75, 9.53, 2.63], [6.2, 7.51, 9.68], [5.94, 7.94, 1.76], [2.59, 4.21, 1.05], [0.72, 4.97, 9.62], [6.94, 3.15, 2.08], [9.25, 4.71, 7.77]], "Y": [[1.47, 1.64, 3.05], [8.73, 1.75, 4.56], [10.14, 4.63, 2.54], [10.21, 6.98, 5.81], [1.4, 7.38, 1.32]]}}, "density": {"method": "The volume that VASP's r²SCAN+rVV10 gave after the learned potential's quench.", "known_error": "It was 4% from the measured density (root mean square) in 45 oxide glasses and dense films.", "g_per_cm3": 2.87}, "thermal_conductivity": {"method": "Calculated by the harmonic theory of Allen and Feldman, in r²SCAN+rVV10 without spin, by our plane-wave PAW DFT code. That relaxed the cell's atoms again at its volume, to 0.003 eV/Å, and found its force constants by perturbation theory, at 500 eV and Γ. They were interpolated to 4×4×4 wavevectors, with the long-ranged forces of the Born charges. A mode's diffusivity sums its couplings to the others by the heat flux, and we gave that sum's delta function a Gaussian's standard deviation of 1.4 meV, which is four spacings of the lower half of the modes. The modes have Bose–Einstein statistics, and the structure is frozen at every temperature. Anharmonicity, the long free paths of sound waves, any electrons' heat and a film's interfaces are left out.", "known_error": "It usually reads low, and it failed its check on films. For about 55 bulk oxide glasses at room temperature, it gave a median 0.8 of the measured value, and 0.65 to 1.1 for eight in ten. About a quarter of those were measured as diffusivities, which we multiplied by our own heat capacities. For 19 oxide and nitride films the median was 0.8 too, but that range was 0.5 to 1.6, and it predicted the changes between one laboratory's films no better than assuming none. In–Zn and In–Ga–Zn oxides read 0.45 to 0.75, and no oxide of Hf or Zr could be checked. Other temperatures are nearly unchecked, and the cold values can be much lower still, as Si₃N₄'s was at 100 K.", "at_300_k_w_per_m_k": 0.867, "along_x_y_and_z_at_300_k_w_per_m_k": [0.963, 0.841, 0.798], "by_temperature_w_per_m_k": {"100 K": 0.416, "150 K": 0.591, "200 K": 0.714, "250 K": 0.802, "300 K": 0.867, "400 K": 0.955, "500 K": 1.01, "600 K": 1.04}}, "dielectric_response": {"method": "Perturbation theory in r²SCAN+rVV10 by our DFT code, on a shifted 2×2×2 mesh, with the ions' part from the harmonic modes at Γ. One soft mode can dominate that part in a cell.", "known_error": "These weren't themselves checked against measurements. In 356 oxide cells both constants were a median 2% above those of a method in VASP, whose static constant erred by about 25% against measured oxides. That one was 1.6 to 1.8 times too high for five of nine films with much La or Zr, and only 0.4 to 0.6 of the four highest measured constants, those of Nb₂O₅, SrTa₂O₆, LaLuO₃ and a bismuth borate.", "electronic_dielectric_constant": 2.6, "static_dielectric_constant": 7.38, "mean_born_charges_e": {"Li": 1.08, "O": -1.74, "Si": 3.14, "Y": 3.51}}, "run_times": ["r²SCAN+rVV10 relaxation, perturbation theory with a field and Allen–Feldman sums in our DFT code (98 atoms): 393 s on 16 vCPUs (AMD EPYC)."]}